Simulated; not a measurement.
{"formula": "C2H8CaO6P2", "space_group": "C2/c", "property": "one free layer's structure and bands, and the energy to peel it off the crystal", "method": {"name": "r²SCAN+rVV10, with HSE06 for the gap that is marked so", "program": "dft", "known_error": "In our tests its exfoliation energies lay within the wide scatter of measurements for three crystals and 35% under the one measurement for a fourth, the gaps of 11 monolayers were on average a fifth narrower than tunnelling spectra give on a substrate (which itself narrows them), and the ionisation energies of three dichalcogenides were within 0.15 eV of the usual values on a substrate, so that with the narrow gaps their affinities came out 0.4 to 0.6 eV too large, while wide-gap BN's ionisation energy was 1.5 eV too small. Those tests were all without HSE06."}, "notes": ["X lies along the layer's a, and Y along its b.", "The layer's values leave out spin–orbit coupling.", "The shortest contact between the crystal's layers is H–H.", "The layer was relaxed with about 14 Å of vacuum between its images, keeping its symmetry, and wasn't tested for distortions or unstable vibrations. Its cell is converged to about 0.3% by its stress, with any steps made between relaxations in fixed cells.", "The space group and the ground state are the bulk crystal's, as are the sizes of the errors in the later notes, though their warnings about the method hold for the layer too.", "The remaining notes are on the crystal's structure and ground state.", "The gap in r²SCAN+rVV10 is typically 20 to 30% too narrow, by our tests."], "caution": "Some of these results are doubtful; see the notes after them.", "values": {"exfoliation_energy_meV_per_Å2": 9.7, "exfoliation_energy_meV_per_atom": 10, "layer_band_gap_eV": 6.08, "layer_gap_is_direct": false, "layer_least_direct_gap_eV": 6.26, "layer_valence_top_at": "X", "layer_conduction_bottom_at": "Γ", "layer_band_gap_hse06_eV": 6.71, "layer_ionisation_energy_eV": 6.51, "layer_electron_affinity_eV": 0.43, "layer_magnetic_order": "none", "layer_thickness_between_outermost_nuclei_Å": 8.57, "layer_strain_when_freed_percent": 0.0, "layer_spacing_in_the_crystal_Å": 9.45, "shortest_contact_between_layers_Å": 2.3}, "structure": {"free_layer": {"layer_group_in_its_standard_setting": "p2/b11", "cell": {"a": 5.556, "b": 7.246, "gamma": 90.0}, "columns": ["element", "x", "y", "height_Å"], "atoms": [["Ca", 0.3734, 0.25, 0.0], ["Ca", 0.6266, 0.75, 0.0], ["H", 0.1097, 0.5908, -4.284], ["H", 0.8903, 0.0908, -4.284], ["H", 0.4106, 0.5405, -3.782], ["H", 0.5894, 0.0405, -3.782], ["H", 0.178, 0.3823, -3.409], ["H", 0.822, 0.8823, -3.409], ["H", 0.2075, 0.9545, -1.921], ["H", 0.7924, 0.4545, -1.921], ["H", 0.2075, 0.5455, 1.921], ["H", 0.7924, 0.0455, 1.921], ["H", 0.178, 0.1177, 3.409], ["H", 0.822, 0.6177, 3.409], ["H", 0.4106, 0.9596, 3.782], ["H", 0.5894, 0.4595, 3.782], ["H", 0.1097, 0.9092, 4.284], ["H", 0.8903, 0.4092, 4.284], ["C", 0.2213, 0.5282, -3.511], ["C", 0.7787, 0.0282, -3.511], ["C", 0.2213, 0.9718, 3.511], ["C", 0.7787, 0.4718, 3.511], ["P", 0.1741, 0.6431, -1.949], ["P", 0.8259, 0.1431, -1.949], ["P", 0.1741, 0.8569, 1.949], ["P", 0.8259, 0.3569, 1.949], ["O", 0.2917, 0.8386, -2.203], ["O", 0.7083, 0.3386, -2.203], ["O", 0.0937, 0.1568, -1.65], ["O", 0.9063, 0.6568, -1.65], ["O", 0.3202, 0.5516, -0.857], ["O", 0.6798, 0.0516, -0.857], ["O", 0.3202, 0.9484, 0.857], ["O", 0.6798, 0.4484, 0.857], ["O", 0.0937, 0.3432, 1.65], ["O", 0.9063, 0.8432, 1.65], ["O", 0.2917, 0.6614, 2.203], ["O", 0.7083, 0.1614, 2.203]], "relaxed_in": "r²SCAN+rVV10"}, "bulk_crystal": {"cell": {"a": 19.898, "b": 5.556, "c": 7.246, "beta": 108.25}, "sites": [["Ca", "4e", 0, 0.127, 0.25], ["H", "8f", 0.1021, 0.2922, 0.6336], ["H", "8f", 0.1797, 0.3183, 0.2742], ["H", "8f", 0.1986, 0.0864, 0.1309], ["H", "8f", 0.2269, 0.3851, 0.1071], ["C", "8f", 0.1851, 0.2763, 0.1327], ["P", "8f", 0.103, 0.3263, 0.9459], ["O", "8f", 0.0448, 0.1809, 0.9861], ["O", "8f", 0.0875, 0.4057, 0.4186], ["O", "8f", 0.1172, 0.2087, 0.7627]], "relaxed_in": "r²SCAN+rVV10", "starting_structure": "a calculated one from the Materials Project"}}, "ground_state": {"method": "r²SCAN+rVV10", "program": "dft", "energy_above_hull_meV_per_atom": 22, "magnetic_order": "none"}, "notes_on_the_results": {"notes": ["Where the edges lie is less sure than the gap, since other valleys may come close.", "In HSE06, by the DFT code, at the same positions and without spin–orbit coupling, the layer's gap is 6.71 eV, indirect by 0.19 eV. The crystal's gap in HSE06 is 7.36 eV.", "The lowest empty level lies so near the vacuum's that it may be a diffuse state, which spreads out from the layer's faces. Its depth, and so the gap and the affinity, can depend much on the functional."]}, "run_times": {"this_property": ["r²SCAN+rVV10 single point, 13 runs (38 atoms): from 9 s to 14 s (both of those: 48 k-points) on 16 vCPUs (AMD EPYC), summing to 2.3 min.", "r²SCAN+rVV10 relaxation in a fixed cell, 4 runs (38 atoms): from 18 s (16 k-points, cell with vacuum, 6 steps) to 25 s (48 k-points, 8 steps) on 16 vCPUs (AMD EPYC), summing to 81 s.", "r²SCAN+rVV10 single point with band energies, 2 runs (38 atoms, 16 k-points, cell with vacuum): 20 s (bands at 22 k-points) and 26 s (bands at 51 k-points) on 16 vCPUs (AMD EPYC).", "HSE06 single point (38 atoms, 8 k-points, cell with vacuum): 35 s on 32 vCPUs (AMD EPYC).", "HSE06 single point with band energies (38 atoms, 15 k-points, bands at 2 k-points): 24 s on 16 vCPUs (AMD EPYC).", "Together these used 95 vCPU-minutes."]}}